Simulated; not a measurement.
{"formula": "La2YCo2", "space_group": "C2/c", "property": "relaxed structure and formation energy", "method": {"name": "r²SCAN", "program": "dft", "known_error": "On magnetic metals in our tests, it missed measured formation enthalpies by 0.08 eV per atom and volumes by 2% on average. Its competing phases and elements may have used any of our builds. Put on one zero, their energies agreed within 0.13 meV per atom in nine of ten, but about one magnetic run in fifty ended in another state."}, "notes": ["A learned potential took the relaxation's first steps, and DFT finished it. No distortion of lower symmetry was looked for, except any that an order of spins or orbitals brings, so the crystal may be unstable against one.", "The hull is built from a list of measured and predicted phases of these elements, in the same method. Most of those were relaxed by a learned potential and then loosely by DFT, which in a few left the potential's cell as it was.", "In our tests the cohesive energies of 22 transition metals missed by 0.4 eV per atom on average, and a compound carries its elements' errors in proportion.", "The states at the Fermi level are averaged over about 0.1 eV.", "The formation energy is relative to double hcp La, hcp Y (ferromagnetic in r²SCAN, unlike the real metal; the moments lower that metal by about 40 meV per Y atom) and ferromagnetic fcc Co (lower in r²SCAN than its usual form).", "Our list of phases has no other structure of this formula, so none was compared.", "r²SCAN puts the magnetic metals Cr, Fe and Co too low in energy beside many of their compounds, so one that has been made can seem unstable, most of all where that element is among its competing phases. In our tests, the formation energies of CoSb, Co₂P, Zr₂Co, HfCo₂, FeGe, FeSi and Cr₃Si lay about 0.1 to 0.2 eV per atom above measured ones, but those of Pt's alloys with Cr or Fe (CrPt₃, FePt, FePt₃ and Fe₃Pt) lay about as far below.", "r²SCAN can give a metal moments that are too large, or that the real one lacks, and can choose the wrong order."], "structure": {"cell": {"a": 11.376, "b": 6.395, "c": 7.373, "beta": 108.8}, "sites": [["La", "8f", 0.1647, 0.1061, 0.1537], ["Y", "4e", 0, 0.5432, 0.25], ["Co", "8f", 0.1749, 0.3388, 0.5423]], "relaxed_in": "r²SCAN", "before_relaxation": {"source": "a calculated one from the Alexandria database", "space_group": "C2/c", "cell": {"a": 11.315, "b": 6.251, "c": 7.403, "beta": 106.64}, "sites": [["La", "8f", 0.1627, 0.1033, 0.153], ["Y", "4e", 0, 0.5568, 0.25], ["Co", "8f", 0.1733, 0.3506, 0.5351]]}}, "values": {"formation_energy_eV_per_atom": 0.036, "energy_above_hull_meV_per_atom": 124, "cohesive_energy_eV_per_atom": 4.25, "band_gap_eV": 0.0, "states_at_fermi_level_per_eV_per_atom": 0.68, "unenhanced_sommerfeld_coefficient_mJ_per_K2_per_mol_of_atoms": 1.6, "density_g_per_cm3": 6.34, "volume_Å3_per_atom": 25.39, "magnetic_order": "antiferromagnetic", "kind_of_order_is_decided_in_this_method": true, "net_moment_μB_per_formula_unit": 0.0, "dimensions_of_bonding": 3, "is_polar": false, "nearest_neighbours_Å": {"Co–Co": 2.3, "La–Co": 2.42, "Y–Co": 2.75}, "neighbours": {"La": "4 Co (1 at 2.42 and 3 at 2.97 to 3.20 Å), 3 Y (1 at 3.56, 1 at 3.67 and 1 at 3.72 Å) and 6 La at 3.77 to 3.94 Å [1 more Co at 3.65 Å]", "Y": "4 Co (2 at 2.75 and 2 at 2.97 Å), 6 La (2 at 3.56, 2 at 3.67 and 2 at 3.72 Å) and 2 Y at 3.73 Å", "Co": "1 Co at 2.30 Å, 4 La (1 at 2.42 and 3 at 2.97 to 3.20 Å) and 2 Y at 2.75 and 2.97 Å"}, "lowest_mixture_of_other_formulas": [{"formula": "La4Co", "space_group": "I4_1/amd", "share_of_atoms": 0.5, "formation_energy_eV_per_atom": -0.05, "structure_is_from": "Alexandria"}, {"formula": "YCo", "space_group": "R-3m", "share_of_atoms": 0.28, "formation_energy_eV_per_atom": -0.116, "structure_is_from": "the Materials Project"}, {"formula": "Y3Co8", "space_group": "Im-3m", "share_of_atoms": 0.22, "formation_energy_eV_per_atom": -0.14, "structure_is_by_analogy": true}], "energy_above_that_mixture_meV_per_atom": 124}, "run_times": {"relaxation_and_ground_state": ["The learned potential PET-OMat, first guess at the structure, which DFT may not use (10 atoms): 10 s on 4 vCPUs (AMD EPYC).", "r²SCAN single point, 2 runs (10 atoms): 19 s (144 k-points, light settings) and 25 s (48 k-points, spin-polarised) on 4 vCPUs (AMD EPYC).", "r²SCAN single point, 9 runs (spin-polarised): from 14 s (10 atoms, 144 k-points, light settings) to 60 s (10 atoms, 384 k-points) on 16 vCPUs (AMD EPYC), summing to 4.5 min.", "r²SCAN relaxation, 2 runs (10 atoms, spin-polarised): 49 s (144 k-points, 6 steps) and 72 s (180 k-points, 9 steps) on 16 vCPUs (AMD EPYC).", "r²SCAN single point, 5 runs (spin-polarised, light settings): from 85 s (10 atoms, 144 k-points) to 2.7 min (20 atoms, 72 k-points) on 16 vCPUs (AMD EPYC), summing to 9.7 min.", "r²SCAN single point with band energies (10 atoms, 384 k-points, bands at 524 k-points, spin-polarised): 1.8 min on 16 vCPUs (AMD EPYC).", "Together these used 4.9 vCPU-hours."]}}